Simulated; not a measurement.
{"formula": "Sr5CaAl2O8F2", "space_group": "Fmm2", "property": "second-order optical susceptibility", "method": {"name": "r²SCAN perturbation theory to third order, for the electrons at low frequency with the ions held", "program": "The DFT code, with our own scripts for the figures over directions", "known_error": "In our tests on 17 crystals with gaps over 1.5 eV in r²SCAN, a main entry was typically 15% from the one measured with infrared light and at worst 3 times it, in NaNO₂, and small entries were far rougher."}, "notes": ["The response has local fields but no excitons, and keeps r²SCAN's own gap, which is about 5.2 eV on its k-mesh, though a mesh can miss the band edges.", "d is half of χ⁽²⁾, in Voigt's notation with x, y and z along a, b and c. Symmetry, and Kleinman's at low frequency, gives the entries that aren't listed, and all change sign in the inverted crystal.", "A powder's d is Kurtz and Perry's root mean square over orientations, which ignores phase matching. The largest d is a size, without its sign.", "Miller's ratio is the powder's d over the cube of the mean linear susceptibility.", "The remaining notes are on the crystal's structure and ground state.", "The gap in r²SCAN is typically 20 to 30% too narrow, by our tests."], "values": {"powder_d_pm_per_V": 0.07, "largest_d_with_pump_and_harmonic_polarised_alike_pm_per_V": 0.12, "light_polarised_for_that_d": "along c", "d_pm_per_V": {"d33": 0.12, "d32": -0.09, "d31": -0.01}, "refractive_indices_for_light_polarised": {"along a": 1.791, "along b": 1.785, "along c": 1.791}, "miller_ratio_pm_per_V": 0.006}, "structure": {"cell": {"a": 9.514, "b": 11.077, "c": 9.41}, "sites": [["Sr", "4a", 0, 0, 0], ["Sr", "8b", 0.25, 0.25, 0.0903], ["Sr", "8d", 0.1678, 0, 0.3359], ["Ca", "4a", 0, 0, 0.6623], ["Al", "8c", 0, 0.2497, 0.3366], ["O", "8c", 0, 0.1471, 0.4831], ["O", "8c", 0, 0.1466, 0.1934], ["O", "16e", 0.1418, 0.1473, 0.8327], ["F", "8d", 0.2441, 0, 0.5872]], "relaxed_in": "r²SCAN", "starting_structure": "a calculated one from the Materials Project"}, "ground_state": {"method": "r²SCAN", "program": "dft", "energy_above_hull_meV_per_atom": 9, "magnetic_order": "none"}, "run_times": {"this_property": ["r²SCAN DFPT Raman tensors and χ⁽²⁾ with their ground state (18 atoms, 3×3×3 k-mesh, further k-points of its own for the field's response): 41 s on 16 vCPUs (AMD EPYC)."]}}